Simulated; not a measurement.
{"formula": "CaY2Au", "space_group": "Cmcm", "property": "Bader charges", "method": {"name": "r²SCAN, with Bader's analysis of the density", "program": "our DFT code", "known_error": "In our tests on over 100 crystals, our DFT code's and VASP's mean charges of an element differed by 0.01 e in the median, and by about 0.3 e at most, in perchlorates, where our DFT code's match a calculation with all the electrons."}, "notes": ["A Bader charge is not an oxidation state: in a salt it's usually smaller, and in an alloy it also counts how the atoms share the space.", "Our own script averages the atoms' charges, and gives any maximum of the density on a bond between two like atoms of a non-metal or metalloid to those atoms.", "Electrons between the atoms, as in an electride, count as an atom's unless the density has a maximum there.", "The values leave out spin–orbit coupling.", "The remaining notes are on the crystal's structure and ground state.", "r²SCAN can give a metal moments that are too large, or that the real one lacks, and can choose the wrong order."], "values": {"mean_charges_e": {"Ca": 1.23, "Y": 0.72, "Au": -2.67}, "mean_basin_volumes_Å3": {"Ca": 17.3, "Y": 30.0, "Au": 42.8}}, "structure": {"cell": {"a": 3.89, "b": 12.824, "c": 9.639}, "sites": [["Ca", "4c", 0, 0.0649, 0.25], ["Y", "8f", 0, 0.3548, 0.0587], ["Au", "4c", 0, 0.7552, 0.25]], "relaxed_in": "r²SCAN", "starting_structure": "a calculated one from the Alexandria database"}, "ground_state": {"method": "r²SCAN", "program": "our DFT code", "energy_above_hull_meV_per_atom": 87, "magnetic_order": "ferromagnetic"}, "run_times": {"this_property": ["Our DFT code, r²SCAN single point with Bader charges (8 atoms, 432 k-points, spin-polarised): 53 s on 16 vCPUs (Intel Xeon)."]}}